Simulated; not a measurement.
{"property": "migration barrier, by several methods", "host": "LiTaO3", "host_structure": "rhombohedral", "defect": "interstitial N", "charge": 3, "unpaired_electrons": 0, "definition": "The highest point of the lowest path that was found on which the guest can travel without end in at least one direction, counted from the defect's lowest form (a form is a relaxed local minimum), at a fixed charge and spin. As for diffusion in equilibrium, the path needn't pass through that form, though a guest that starts there has to get out of it first. The guest may take a host atom's site while that atom stays beside it (within 3.3 Å for the lowest form, unless the path has a lower one, and about 4.7 Å on the way, or 0.3 Å more in the larger cell). It leaves out the energy to form the defect, and any trapping at others. That path is r²SCAN's, for travel within the (0 0 1) plane. A rough first look in r²SCAN tried the charges +3, +1, −1 and −3. This one was taken as the lowest of those over part of the gap. It needn't be the stable one at a given Fermi level.", "in_every_method": "The structures are r²SCAN's, in fixed supercells on the host's r²SCAN lattice, and the other methods' values are at those. A method shares the doubts of those that it builds on. There is no zero-point, thermal or spin–orbit term, and the two functionals have no added dispersion term. The values are for supercells with no spin polarisation, and a state with opposite moments on two parts of the defect can be lower. A charged cell has a uniform background, and no correction, which would nearly cancel in a barrier.", "check_against_measurements": "The only measured barriers of interstitials in oxides were of H, Li and He in TiO₂, SnO₂ and In₂O₃. The methods agreed far better with each other than with those. The search can miss a lower form or path, which no later method would mend, and a measured barrier can include trapping or be along a harder direction.", "methods": [{"method": "r²SCAN", "program": "dft", "how": "Plane-wave PAW DFT, on the host's r²SCAN lattice, with the supercell fixed and all atoms free. Forms were relaxed from many starts and joined by climbing-image elastic bands, in r²SCAN at 420 eV, in 80 sites with one mean-value k-point. The search then went on from its low forms and hops in 250 sites with the Γ point. In all it took 173 relaxations and 159 bands in r²SCAN. r²SCAN's barrier is from single points on the deciding structures, at 520 eV with one mean-value k-point. Those runs were made earlier, and aren't among the times below.", "known_error": "It missed 5 measured barriers in oxides by 0.42 eV on average (at worst 1.16 too low).", "barrier_eV": 0.84}, {"method": "HSE06", "program": "dft", "how": "r²SCAN's value, plus the change from r²SCAN to HSE06 in self-consistent single points, in 80 sites at 520 eV with one mean-value k-point.", "known_error": "It missed 5 measured barriers in oxides by 0.44 eV on average (at worst 1.17 too low).", "doubts": ["Some of these results are doubtful; see the notes after them."], "barrier_eV": 0.82, "notes_on_the_results": {"doubts": ["In earlier runs, with structures that HSE06 relaxed itself, its barrier was 0.95 eV, so r²SCAN's may not suit this or the later methods."]}}, {"method": "RPA+ on r²SCAN's orbitals", "program": "dft", "how": "r²SCAN's value, plus the change from r²SCAN to exact exchange with random-phase correlation and a local short-range correction, evaluated once on r²SCAN's orbitals. That is for the whole cell of 80 sites at 500 eV, without the cores' correlation, at the one k-point (½, ½, 0).", "known_error": "It missed 5 measured barriers in oxides by 0.47 eV on average (at worst 1.16 too low). Another k-point moved its change by up to 0.24 eV in a test with a small gap, and by 0.03 or less in four others.", "barrier_eV": 0.9, "each_run_with_its_scf": ["11.8 minutes on 32 vCPUs, with 19 GiB", "12.8 minutes on 32 vCPUs, with 19 GiB"]}, {"method": "RPA+ on HSE06's orbitals", "program": "dft", "how": "HSE06's value, plus the change from HSE06 to exact exchange with random-phase correlation and a local short-range correction, evaluated once on HSE06's orbitals. That is for the whole cell of 80 sites at 500 eV, without the cores' correlation, at the one k-point (½, ½, 0).", "known_error": "It missed 5 measured barriers in oxides by 0.47 eV on average (at worst 1.16 too low). Other k-points moved its change by up to 0.05 eV in five hops in Si and Ge.", "barrier_eV": 0.89, "each_run_with_its_scf": ["16.8 minutes on 32 vCPUs, with 28 GiB", "16.6 minutes on 32 vCPUs, with 28 GiB"]}, {"method": "CCSD(T) embedded in RPA+", "program": "dft", "how": "The value in RPA+ on HSE06's orbitals, plus the change when coupled cluster with singles, doubles and perturbative triples replaces it for 72 electrons on and around 1 N, 3 Li, 6 O and 2 Ta, in the same cell and at the same k-point. It keeps about 8 to 11 virtual natural orbitals for each occupied one, with an MP2 correction for more. The rest of the crystal stays in RPA+.", "known_error": "It missed 5 measured barriers in oxides by 0.46 eV on average (at worst 1.13 too low). A larger region or more virtual orbitals moved it by up to 0.03 eV in five simple closed-shell hops.", "barrier_eV": 0.9, "each_run_with_its_scf_and_rpa": ["63.0 minutes on 32 vCPUs, with 39 GiB", "55.4 minutes on 32 vCPUs, with 38 GiB"]}], "warnings_in_those_runs": {"correlation_precision": "With these settings, the correlated method runs partly below double precision."}, "structures": {"about": "r²SCAN's places in the smaller cell, in Å, of the atoms near the change, at the minimum and then at the saddle, where like atoms are paired by nearness. The saddle needn't lie beside the minimum, so the arrows needn't show a single hop, and an atom's periodic image may be nearer to the guest than the place that is shown. A star marks CCSD(T)'s region.", "unit_cell_ang": [[5.137, 0.0, 0.0], [-2.568, 4.449, 0.0], [0.0, 0.0, 13.802]], "supercell_ang": [[-5.137, 8.897, 0.0], [5.137, 8.897, 0.0], [-5.137, -2.966, -9.201]], "atoms": ["N* 0.00 0.00 0.00 → -0.69 -1.46 0.29", "Li* -1.86 -1.74 1.03 → -2.13 -1.74 2.08", "O* -0.19 0.83 0.98 → -0.27 1.28 1.56", "O* 0.12 -1.77 1.47 → -0.13 -1.33 1.39", "O* -1.05 -0.07 -0.72 → -0.90 -0.46 -0.46", "O* -2.85 -3.35 1.46 → -2.91 -3.34 1.47", "Ta* 0.94 -0.41 2.60 → 0.86 0.14 2.60", "O* -2.72 0.09 1.40 → -2.73 0.04 1.47", "O* -3.43 -1.45 3.69 → -3.37 -1.46 3.64", "Li* 0.87 2.92 0.68 → 0.76 2.83 0.76", "Li* 1.07 -0.24 -1.73 → 0.94 -0.20 -1.67", "Ta* -2.15 1.61 0.20 → -1.92 1.48 0.31", "O -1.17 -3.23 3.73 → -1.17 -3.08 3.58", "Li -1.85 1.26 3.61 → -1.83 1.28 3.33", "O -3.30 -1.81 -0.85 → -3.28 -1.89 -0.90", "O -0.87 -2.89 -0.88 → -0.75 -3.26 -1.33", "Ta 0.78 -3.18 0.08 → 0.74 -3.37 -0.16", "O 1.70 1.52 -0.89 → 1.72 1.49 -0.92", "O -0.78 -0.38 3.69 → -0.73 -0.35 3.77", "O -0.89 2.60 -0.83 → -0.79 2.51 -0.83", "O 1.81 -1.91 -0.90 → 1.71 -1.88 -0.87", "Ta -1.80 -1.71 4.67 → -1.80 -1.69 4.77", "O 2.40 -0.02 1.44 → 2.33 0.03 1.39", "Ta -4.37 -0.18 2.39 → -4.43 -0.19 2.41", "O -2.62 2.84 1.48 → -2.61 2.79 1.43", "O -0.86 2.94 3.67 → -0.87 3.00 3.70", "Li -4.28 -3.15 3.06 → -4.35 -3.16 3.08", "O 1.37 1.22 3.66 → 1.58 1.37 3.79", "Ta -1.84 -1.79 -2.29 → -1.89 -1.85 -2.35", "Ta -1.82 -4.67 2.40 → -1.84 -4.66 2.39", "O -5.00 -1.70 1.41 → -5.02 -1.69 1.39", "Ta -4.36 -3.12 0.09 → -4.36 -3.14 0.08", "O -0.19 -4.41 1.43 → -0.25 -4.30 1.30", "O -0.18 4.46 1.41 → -0.24 4.47 1.36"]}, "run_times": ["r²SCAN single point, in the DFT code, 2 runs (81 atoms): 10 s each on 16 vCPUs (AMD EPYC).", "HSE06 single point, in the DFT code, 2 runs (81 atoms): 27 s each on 16 vCPUs (AMD EPYC).", "RPA+ single point on r²SCAN's orbitals, in the DFT code, 2 runs (81 atoms): 710 to 773 s each on 32 vCPUs (AMD EPYC).", "RPA+ single point on HSE06's orbitals, in the DFT code, 2 runs (81 atoms): 995 to 1,012 s each on 32 vCPUs (AMD EPYC).", "CCSD(T) within RPA+ single point on HSE06's orbitals, in the DFT code, 2 runs (81 atoms): 3,327 to 3,783 s each on 32 vCPUs (AMD EPYC)."]}